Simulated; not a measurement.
{"property": "energy of a planar fault", "host": "InAs", "host_structure": "wurtzite", "fault": "I2 stacking fault on (0 0 0 1)", "series": ["The I2 stacking fault on (0 0 0 1) in wurtzite crystals", "Planar faults in wurtzite InAs"], "definition": "The energy is the excess over the perfect crystal, for each unit of the fault's area. A negative energy means that the faulted crystal lies below the perfect one.", "method": "r²SCAN, with plane waves and PAW, in a periodic cell of 28 atoms with no vacuum, and one fault in its 50 Å. The stacking defines the structure, so none was searched for. The atoms and the cell relaxed along the normal, keeping the threefold symmetry. The plane waves faded out smoothly about a cutoff of 390 eV, with Gaussian smearing of 0.01 eV, and energies are taken to zero width. It was relaxed on 6×6×1 k-points, and its energy is on 11×11×1 (generalised). The DFT code's search for lower electronic states ran on each final structure, and included magnetic ones. HSE06, PBEsol and LDA repeated it as single points on r²SCAN's structures, at 300, 300 and 300 eV. The structures were scaled by 0.996 for PBEsol and 0.986 for LDA, which brings the pure host to that functional's own volume. HSE06 took the coarser mesh, and its energies add r²SCAN's change from that to the finer one. TASK gave band edges alone. There is no spin–orbit coupling, and no vibration or temperature. Neighbours are listed out to 3.22 Å, or to 1.22 times the nearest one's distance if that is more.", "known_errors": "Against measured intrinsic, I2 and single Shockley faults in 20 semiconductors, the median error was 10% (6 mJ/m²) in r²SCAN, 11% in HSE06, 18% in PBEsol and 29% in LDA. r²SCAN missed by a factor of 1.7 to 4.6 in ZnO, where it was low, and in GaN, InN, BeO, ZnS and ZnSe, where it was high. Other stackings' energies weren't checked. Cells half as long again moved 14 faults' energies by 1.2 mJ/m² (0.5%) on average, and at most by 9 (2.5%).", "fault_energy_mJ_per_m2": {"r2SCAN": -29.7, "HSE06": -27.2, "PBEsol": -32.0, "LDA": -35.7}, "agreement": "The methods agree on the sign. They span 8.5, or 27% of their mean size.", "band_edges": {"about": "These are one-electron levels of the repeated cell, with no exciton. Each shift is from the perfect crystal's edge, aligned by the atoms' potentials midway between faults, and a narrowing over the gap means that the bands overlap. r²SCAN looked for the edges at the crystal's valleys and along lines of the plane's zone, and the other functionals took its best k-points, which are in the cell's first two reciprocal vectors. A share is a level's within 8 Å of a fault's middle, where 36% of the atoms lie. A level that the fault binds weakly or repels depends on the faults' spacing, and on the field that their steps of potential leave between them. A shift away from the gap comes from the repetition, and a lone fault has none. Against 12 measured falls of an exciton's energy at stacking faults, HSE06's narrowing had a median error of 23% (0.03 eV). It was within 15% for six of seven faults in 4H-SiC and 78% too large for the (4,1) fault, and 31 to 52% too small in GaN, ZnO and GaAs. Other boundaries' levels weren't checked. Cells half as long again moved five narrowings by 0.02 eV (14%) on average, and more than doubled 3C-SiC's, which is polar.", "HSE06": {"perfect_gap_eV": 0.395, "narrowing_eV": 0.007, "last_filled_level": {"shift_eV": -0.005, "share_near_a_fault": 0.25, "k_in_the_plane": [0.0, 0.0]}, "first_empty_level": {"shift_eV": -0.013, "share_near_a_fault": 0.38, "k_in_the_plane": [0.0, 0.0]}}, "r2SCAN": {"perfect_gap_eV": 0.139, "narrowing_eV": 0.009, "last_filled_level": {"shift_eV": -0.005, "share_near_a_fault": 0.26, "k_in_the_plane": [0.0, 0.0]}, "first_empty_level": {"shift_eV": -0.014, "share_near_a_fault": 0.37, "k_in_the_plane": [0.0, 0.0]}}, "TASK": {"perfect_gap_eV": 0.74, "narrowing_eV": 0.011, "last_filled_level": {"shift_eV": -0.004, "share_near_a_fault": 0.27, "k_in_the_plane": [0.0, 0.0]}, "first_empty_level": {"shift_eV": -0.015, "share_near_a_fault": 0.38, "k_in_the_plane": [0.0, 0.0]}}, "agreement_on_the_narrowing": "A method is within 0.01 of zero, so the sign is unsure. They span 0.004, or 44% of their mean size."}, "rise_in_an_electron's_potential_energy_across_the_fault_towards_the_cation_face_eV": {"r2SCAN": -0.022, "HSE06": -0.025, "PBEsol": -0.015, "LDA": -0.011}, "at_the_fault_r2SCAN": {"energy_for_each_cell_of_the_plane_meV": -29.9, "area_of_that_cell_ang2": 16.09, "on_the_coarser_mesh_mJ_per_m2": -28.8, "expansion_along_the_normal_ang": -0.024, "before_relaxing_mJ_per_m2": -29.1, "layers_by_cubic_or_hexagonal_stacking": "hhhhhhcchhhhhh", "nearest_inequivalent_atoms": [{"element": "As", "height_ang": -3.97, "stacking": "hexagonal", "neighbours_ang": "3 In at 2.641, 1 In at 2.653", "bader_charge_e": -0.85}, {"element": "In", "height_ang": -3.09, "stacking": "cubic", "neighbours_ang": "4 As at 2.642", "bader_charge_e": 0.85}, {"element": "As", "height_ang": -0.44, "stacking": "cubic", "neighbours_ang": "4 In at 2.642", "bader_charge_e": -0.84}, {"element": "In", "height_ang": 0.44, "stacking": "cubic", "neighbours_ang": "4 As at 2.642", "bader_charge_e": 0.85}, {"element": "As", "height_ang": 3.08, "stacking": "cubic", "neighbours_ang": "4 In at 2.643", "bader_charge_e": -0.85}, {"element": "In", "height_ang": 3.97, "stacking": "hexagonal", "neighbours_ang": "3 As at 2.643, 1 As at 2.653", "bader_charge_e": 0.85}]}, "perfect_crystal_r2SCAN": {"space_group": "P6_3mc (186)", "unstrained_cell_to_which_the_indices_refer": {"a_ang": 4.311, "b_ang": 4.311, "c_ang": 7.084, "alpha": 90.0, "beta": 90.0, "gamma": 120.0}, "bulk_modulus_at_fixed_shape_and_sites_GPa": 57, "unstrained_gap_eV": 0.14, "atoms": [{"element": "As", "neighbours_ang": "3 In at 2.643, 1 In at 2.652", "bader_charge_e": -0.86}, {"element": "In", "neighbours_ang": "3 As at 2.643, 1 As at 2.652", "bader_charge_e": 0.86}]}, "structure_r2SCAN": {"space_group": "R3m (160)", "cell_ang": [[4.311, 0.0, 0.0], [2.155, 3.733, 0.0], [-2.155, -1.244, 49.567]], "atoms_ang": ["In 0.000 0.000 0.012", "As 0.000 0.000 2.665", "In 4.311 2.489 3.555", "As 4.311 2.489 6.207", "In 0.000 0.000 7.097", "As 0.000 0.000 9.749", "In 4.311 2.489 10.639", "As 4.311 2.489 13.291", "In 0.000 0.000 14.181", "As 0.000 0.000 16.833", "In 4.311 2.489 17.723", "As 4.311 2.489 20.376", "In 0.000 0.000 21.261", "As 0.000 0.000 23.906", "In 2.155 1.244 24.791", "As 2.155 1.244 27.436", "In 4.311 2.489 28.326", "As 4.311 2.489 30.979", "In 2.155 1.244 31.869", "As 2.155 1.244 34.521", "In 4.311 2.489 35.411", "As 4.311 2.489 38.063", "In 2.155 1.244 38.953", "As 2.155 1.244 41.606", "In 4.311 2.489 42.495", "As 4.311 2.489 45.148", "In 2.155 1.244 46.038", "As 2.155 1.244 48.690"]}, "run_times": ["r²SCAN relaxation of the perfect crystal, in the DFT code (4 atoms): 15 s on 8 vCPUs (AMD EPYC).", "r²SCAN relaxation of a fault, with single points of it and of the perfect crystal, in the DFT code (28 atoms): 230 s on 16 vCPUs (AMD EPYC).", "HSE06 single points on r²SCAN's structures, in the DFT code (28 atoms): 1,262 s on 16 vCPUs (AMD EPYC).", "PBEsol search for the perfect crystal's volume, in the DFT code (4 atoms): 21 s on 8 vCPUs (Intel Xeon).", "PBEsol single points on r²SCAN's structures, in the DFT code (28 atoms): 164 s on 16 vCPUs (Intel Xeon).", "LDA search for the perfect crystal's volume, in the DFT code (4 atoms): 19 s on 8 vCPUs (Intel Xeon).", "LDA single points on r²SCAN's structures, in the DFT code (28 atoms): 290 s on 16 vCPUs (Intel Xeon).", "TASK single points on r²SCAN's structures, in the DFT code (28 atoms): 1,297 s on 16 vCPUs (Intel Xeon)."]}